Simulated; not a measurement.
{"film": "amorphous In–Ga–Zn oxide (In:Ga:Zn = 2:1:3)", "defect": "an oxygen vacancy", "method": "Plane-wave PAW DFT in VASP 6.6.1, with the potentials In_d, Ga_d_GW, Zn, O and H, at 450 eV, in a periodic amorphous cell of about 72 metal atoms, made self-consistent at the one k-point (¼, ¼, ¼). Each run begins with a rough one in PBEsol, which in a charged cell gives a BRMIX warning, as it starts from neutral atoms. Every run is a single point at a structure that r²SCAN relaxed in our DFT code, in a cell that a learned potential had quenched. A defect's structure is a minimum from a search about one site. It needn't be the lowest there, nor its charge the stable one. The cell has one defect for about 100 O, and a uniform background cancels any charge. Its O are matched to the perfect film's by the least movement, which also names any vacant site, and a distance from the defect is from the nearest of that site and its H. The O K edge is the absorption of X-rays by one O's 1s electron, in the dipole approximation, as the mean of three polarisations. The cell is made self-consistent, without spin, with a whole 1s electron or half of one taken from that O and from the cell, in the meta-GGA r²SCAN or LAK. With that density held, the empty levels are found at four special k-points. A line's energy is its level, plus the cost in total energy of the whole hole in the same functional, plus one constant for each method, which puts crystalline ZnO's highest peak at 537.6 eV, the median of seven published spectra, which span 1.1 eV. Lines are Gaussians, 1 eV wide at half height, and there are no vibrations or excitations of a second electron. Everything is for 528 to 548 eV. The edge is where the cross-section first reaches 0.25 Mb, the mean energy is weighted by it, and a peak is a maximum that stands out by 3% of the highest. An initial-state shift is the depth of r²SCAN's 1s level with no hole, less the mean in the perfect cell. For that, the levels of the half of the atoms that lie furthest from the defect are aligned with the perfect cell's. The O is the hydroxyl's, or at a vacancy the one within 4 Å whose level the vacancy changes most, up or down. It's compared with the O at the same site of the perfect film. A film's spectrum would be the mean over all its O. In, Ga and Zn count as bonded to O within 2.65, 2.35 and 2.5 Å, and to H within 2.45, 2.2 and 2.25, and H to O within 1.3.", "film's_making": "The film is modelled by 7 cubic, periodic and stoichiometric cells of 162 atoms, with no surface and no hydrogen of their own. A learned potential cooled each from a melt, at 10 K/ps from 1,900 to 700 K, at no pressure. 3 more of this film's cells were dropped for beginning to crystallise. r²SCAN relaxed the cells to zero pressure, though a cube keeps a shear stress of about 1 GPa, and aged them: it put a vacancy (neutral, and +2) or a proton at each O, or a hydride beside each metal atom, relaxed, undid that and relaxed again, and kept any form that was over 0.04 eV lower with no O–O or metal–metal bond. A wider search can still find lower ones. A sputtered or ALD film isn't made so, and its structure may differ.", "known_errors": "At three sites in r²SCAN with a whole hole, a 3×3×3 mesh in place of the four k-points changed the cross-section by 1% on average, and moved the edge and peaks by at most 0.1 eV, though a faint peak can come or go. No larger cell was tried, and no second code has repeated a spectrum.", "lab_check": "Six measured peaks of crystalline β-Ga₂O₃, In₂O₃ and Mg(OH)₂ were compared with our nearest ones. On the scale that we had fixed beforehand, from the highest peaks of ZnO and MgO, r²SCAN's with a whole hole were 1.0 eV off on average, or 30% of the peaks' spacing, which misses our bar of 15%. That matched different peaks of MgO, so after seeing the spectra we set the scale here on ZnO alone. On it the miss is 0.5 eV (15%) with a whole hole in either functional, which is no fresh test. Half a hole does as well on the oxides, but gives no separate first peak in the hydroxide. The heights weren't checked, and we found no measured spectrum of a film like these or of a defect.", "series": "O K edges: oxygen vacancies in amorphous In–Ga–Zn oxide (In:Ga:Zn = 2:1:3)", "cell": {"name": "cell 4, site 84", "atoms_with_no_defect": "In24 Ga12 Zn36 O90", "side_Å": 12.63, "film's_density_g/cm³": 6.06}, "charge": "0", "metals_about_the_vacant_site_in_the_perfect_film": "InGaZn2", "atoms_within_4_Å_of_the_defect_or_described_below,_by_their_numbers_in_this_cell,_xyz_in_Å": "the vacant site: 0.00 0.00 0.00; Zn 42: 1.57 0.11 -0.05; Zn 59: -0.22 0.25 1.60; In 14: -0.40 -1.80 -0.87; Ga 32: -1.38 1.35 -1.29; O 84: -1.96 -0.39 -1.25; O 132: 0.26 2.12 -1.43; O 123: 0.00 2.32 1.65; O 75: 0.89 -1.23 -2.42; O 151: -2.22 0.37 1.85; O 143: -0.19 -1.64 2.52; O 146: 2.56 1.75 0.29; O 81: -1.67 -2.84 0.47; O 91: 3.11 -1.19 -0.12; Zn 51: 1.09 3.14 0.23; Zn 57: -2.53 -1.61 1.63; O 94: -2.84 2.07 -0.31; O 142: 0.85 -3.45 -0.12; Zn 43: 2.79 -1.11 -2.11; O 155: 1.72 0.22 3.29; Zn 44: -3.75 0.33 0.48; Zn 53: -0.18 -3.53 1.57; Zn 56: 3.10 1.08 2.09; Zn 41: 2.56 -2.93 0.66; Ga 28: 1.47 -1.58 3.36", "about_this_form": ["In r²SCAN this form's highest filled level lies 0.3 to 0.7 eV under the conduction edge. "], "O": "atom 84", "is": "the most changed O within 4 Å", "neighbours_(and_how_many_O_each_metal_has)": "Ga at 1.84 Å (4 O), In at 2.13 Å (5 O), In at 2.15 Å (5 O)", "from_the_defect_Å": 2.36, "in_the_perfect_film": "Ga at 1.89 Å (5 O), In at 2.07 Å (5 O), In at 2.13 Å (6 O)", "moved_from_there_Å": 0.27, "initial-state_shift_in_r²SCAN_eV": 0.16, "of_which_the_change_from_the_perfect_film_eV": 0.69, "absorption_in_the_perfect_film": {"cross-section_in_Mb_at_every_0.5_eV_from_528_eV": {"r²SCAN, whole hole": "0.00 0.00 0.00 0.00 0.01 0.03 0.07 0.13 0.22 0.37 0.62 0.85 1.04 1.08 0.86 0.66 0.61 0.61 0.66 0.77 0.84 0.79 0.71 0.65 0.62 0.57 0.52 0.51 0.53 0.53 0.48 0.39 0.34 0.32 0.32 0.32 0.34 0.34 0.33 0.32 0.32", "r²SCAN, half a hole": "0.00 0.00 0.00 0.01 0.03 0.06 0.10 0.15 0.23 0.37 0.55 0.76 1.06 1.12 0.92 0.75 0.70 0.73 0.79 0.87 0.90 0.89 0.85 0.82 0.79 0.73 0.70 0.69 0.69 0.66 0.57 0.49 0.44 0.40 0.39 0.40 0.40 0.39 0.37 0.35 0.37", "LAK, whole hole": "0.00 0.00 0.00 0.00 0.01 0.03 0.07 0.13 0.22 0.37 0.61 0.85 1.03 1.04 0.82 0.64 0.59 0.59 0.64 0.74 0.80 0.75 0.67 0.62 0.59 0.56 0.51 0.50 0.52 0.52 0.47 0.39 0.34 0.32 0.31 0.32 0.33 0.33 0.33 0.32 0.31"}, "peaks_in_eV_(and_Mb)": {"r²SCAN, whole hole": "534.3 (1.10), 538.0 (0.84)", "r²SCAN, half a hole": "534.3 (1.15), 538.1 (0.91)", "LAK, whole hole": "534.2 (1.07), 538.0 (0.80)"}, "edge_eV": {"r²SCAN, whole hole": 532.12, "r²SCAN, half a hole": 532.09, "LAK, whole hole": 532.14}, "mean_energy_eV": {"r²SCAN, whole hole": 538.64, "r²SCAN, half a hole": 538.9, "LAK, whole hole": 538.66}}, "absorption_with_the_defect": {"cross-section_in_Mb_at_every_0.5_eV_from_528_eV": {"r²SCAN, whole hole": "0.00 0.00 0.00 0.00 0.00 0.01 0.05 0.14 0.34 0.63 0.75 0.69 0.74 0.93 0.95 0.83 0.78 0.79 0.74 0.75 0.76 0.74 0.72 0.63 0.52 0.48 0.46 0.45 0.44 0.43 0.42 0.37 0.32 0.31 0.30 0.28 0.27 0.28 0.31 0.33 0.33", "r²SCAN, half a hole": "0.00 0.00 0.00 0.00 0.02 0.05 0.10 0.19 0.38 0.66 0.74 0.66 0.74 0.96 1.00 0.89 0.90 0.93 0.94 0.93 0.87 0.86 0.87 0.78 0.71 0.67 0.64 0.62 0.58 0.55 0.49 0.42 0.40 0.37 0.34 0.33 0.33 0.35 0.36 0.36 0.34", "LAK, whole hole": "0.00 0.00 0.00 0.00 0.00 0.02 0.06 0.15 0.35 0.60 0.69 0.69 0.80 0.94 0.89 0.78 0.76 0.76 0.71 0.71 0.72 0.70 0.68 0.61 0.51 0.47 0.46 0.44 0.44 0.44 0.41 0.36 0.31 0.31 0.30 0.28 0.27 0.28 0.30 0.33 0.33"}, "peaks_in_eV_(and_Mb)": {"r²SCAN, whole hole": "533.0 (0.75), 534.8 (0.97)", "r²SCAN, half a hole": "532.9 (0.75), 534.8 (1.02), 537.2 (0.94), 538.8 (0.88)", "LAK, whole hole": "534.6 (0.94)"}, "edge_eV": {"r²SCAN, whole hole": 531.83, "r²SCAN, half a hole": 531.71, "LAK, whole hole": 531.8}, "mean_energy_eV": {"r²SCAN, whole hole": 538.37, "r²SCAN, half a hole": 538.56, "LAK, whole hole": 538.38}}, "change_from_the_perfect_film_eV": {"edge": {"r²SCAN, whole hole": -0.29, "r²SCAN, half a hole": -0.38, "LAK, whole hole": -0.34}, "mean energy": {"r²SCAN, whole hole": -0.27, "r²SCAN, half a hole": -0.35, "LAK, whole hole": -0.29}}, "run_times": ["r²SCAN ground state, with core levels and field gradients, in VASP, 2 runs (161 to 162 atoms): 657 to 672 s each on 16 vCPUs (AMD EPYC, Intel Xeon).", "r²SCAN single point with a core hole, and its absorption at that density, in VASP, 2 runs (161 to 162 atoms): 1,240 to 1,760 s each on 16 vCPUs (AMD EPYC).", "r²SCAN single point with half a core hole, and its absorption at that density, in VASP, 2 runs (161 to 162 atoms): 1,799 to 1,997 s each on 16 vCPUs (AMD EPYC, Intel Xeon).", "LAK single point with a core hole, and its absorption at that density, in VASP, 2 runs (161 to 162 atoms): 1,844 to 2,118 s each on 16 vCPUs (AMD EPYC, Intel Xeon).", "LAK ground state, with core levels and field gradients, in VASP, 2 runs (161 to 162 atoms): 457 to 742 s each on 16 vCPUs (AMD EPYC)."]}